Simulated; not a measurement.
{"material": "amorphous Ta₀.₉Sr₀.₁O₁.₇₁N₀.₄₃ on InP", "family": "amorphous insulators on silicon, germanium and other cubic channels", "design": {"channel": "InP", "host": "Ta", "guest": "Sr", "share": 0.1, "nitrogen": 0.2}, "what": "one cell of amorphous Ta₀.₉Sr₀.₁O₁.₇₁N₀.₄₃", "formula": "Sr3Ta27N13O51", "method": "Quenched from the melt with the learned potential PET-MAD, which also gave the vibrations, and relaxed with its cell in r²SCAN (our DFT code). The gap with vibrations is from one snapshot, so its difference from the gap at rest is noisy. A gap is at Γ. It passes over one filled level for every 20 anions, and up to as many empty ones that are spread over fewer than ten atoms. The optical permittivity is from r²SCAN in VASP.", "check_against_measurements": {"summary": "This method failed its check, against internal photoemission from one group on 12 channels and photoemission from seven groups on silicon. Between channels, a change in the insulator's conduction edge over the channel's valence edge was 0.68 eV off (root mean square), where 0.5 was allowed and predicting no change gives 0.70. A change of insulator was 0.69 eV off for electrons, against 0.64, and 0.87 for holes, against 0.92. Without silica, both were about twice as far off as predicting no change. Against internal photoemission, the conduction edges of insulators other than silica lay 0.5 eV too low on silicon, on average, and 0.5 eV too high on germanium. Barriers for holes were 0.7 eV too high on average, and Al₂O₃'s and HfO₂'s on silicon 0.9 to 2.3 eV too high. Nine of the alloy channels weren't compared, SiGe among them. The channel's gap, which the barrier for electrons subtracts, is unchecked, as are the density, the permittivity and the bonds.", "properties": {}}, "caveats": ["By our own rule, a cell is partly crystallised if its cations' strongest Bragg peak is over half a perfect crystal's. Glassy ones have 0.15 to 0.4 of it, and some lie between.", "The hybrid's gaps of these glasses can miss those of real films by about 2 eV either way. Silica's is 9.9 eV against a measured 8.9 (Afanas'ev and Stesmans, 2000)."], "quench_ps": 13.8, "partly_crystallised": false, "density_g_cm3": 7.083, "optical_permittivity_zz": 4.205, "gap_ev": {"r2scan": 3.025, "hse06": 3.861, "dielectric_dependent_pbe0": 4.517, "dielectric_dependent_pbe0_with_vibrations": 4.453}, "cations": {"Sr": {"anions_around": 6.333, "median_bond_angstrom": 2.598}, "Ta": {"anions_around": 5.481, "median_bond_angstrom": 1.985}}, "largest_force_left_ev_angstrom": 0.054, "structure_from_learned_potential": {"lattice_angstrom": [[11.345, 0.0, 0.0], [0.0, 11.345, 0.0], [0.0, 0.0, 11.345]], "sites_fractional": [["Ta", 0.9768, 0.0402, 0.5725], ["O", 0.5386, 0.385, 0.3115], ["Ta", 0.5669, 0.4116, 0.4876], ["Ta", 0.705, 0.6188, 0.237], ["O", 0.8508, 0.0171, 0.6874], ["Ta", 0.2681, 0.9822, 0.4139], ["Ta", 0.6979, 0.2144, 0.6376], ["Ta", 0.8761, 0.8848, 0.2225], ["O", 0.4149, 0.2343, 0.1289], ["Sr", 0.4998, 0.6608, 0.7754], ["N", 0.4069, 0.0949, 0.7043], ["O", 0.298, 0.3799, 0.2745], ["Ta", 0.353, 0.8811, 0.0048], ["O", 0.4222, 0.5133, 0.4735], ["N", 0.4515, 0.9154, 0.1841], ["N", 0.2584, 0.3885, 0.6701], ["O", 0.2971, 0.6476, 0.296], ["Ta", 0.0142, 0.7065, 0.5231], ["N", 0.714, 0.9599, 0.3128], ["O", 0.107, 0.5804, 0.1642], ["Ta", 0.708, 0.6481, 0.505], ["O", 0.0569, 0.2167, 0.1551], ["Ta", 0.2408, 0.0241, 0.7446], ["O", 0.5947, 0.5543, 0.1272], ["O", 0.0705, 0.2665, 0.4006], ["O", 0.2365, 0.1813, 0.5878], ["O", 0.8369, 0.4891, 0.8866], ["O", 0.7064, 0.5186, 0.3757], ["Ta", 0.1565, 0.72, 0.2142], ["Ta", 0.475, 0.9835, 0.5986], ["O", 0.1625, 0.4656, 0.4672], ["Sr", 0.0279, 0.4154, 0.0727], ["O", 0.0285, 0.4204, 0.6512], ["Ta", 0.7, 0.5018, 0.0001], ["O", 0.9654, 0.8617, 0.5342], ["O", 0.7017, 0.6846, 0.9509], ["Ta", 0.3143, 0.2254, 0.973], ["Ta", 0.9284, 0.3889, 0.795], ["O", 0.0885, 0.9898, 0.6938], ["Ta", 0.2909, 0.508, 0.3763], ["O", 0.023, 0.8196, 0.181], ["O", 0.1185, 0.6536, 0.643], ["O", 0.711, 0.9106, 0.8513], ["O", 0.8501, 0.1079, 0.4708], ["N", 0.3591, 0.0516, 0.0161], ["O", 0.5335, 0.8603, 0.6857], ["N", 0.4187, 0.2923, 0.855], ["N", 0.6349, 0.049, 0.5894], ["O", 0.5947, 0.4931, 0.8544], ["O", 0.015, 0.1967, 0.6165], ["Ta", 0.4916, 0.068, 0.1268], ["Ta", 0.7257, 0.1296, 0.3533], ["O", 0.2148, 0.148, 0.8502], ["O", 0.1077, 0.0292, 0.4526], ["Ta", 0.4273, 0.27, 0.3071], ["O", 0.7407, 0.7799, 0.6168], ["N", 0.6043, 0.7241, 0.3886], ["O", 0.8793, 0.6145, 0.5215], ["O", 0.9451, 0.269, 0.8961], ["O", 0.7901, 0.1933, 0.2272], ["O", 0.3022, 0.6002, 0.8089], ["N", 0.6177, 0.5439, 0.5905], ["N", 0.562, 0.3185, 0.6568], ["Ta", 0.3797, 0.2648, 0.6543], ["O", 0.8139, 0.5389, 0.1336], ["O", 0.2298, 0.8653, 0.3208], ["O", 0.6749, 0.1822, 0.8039], ["O", 0.8294, 0.7332, 0.2842], ["O", 0.638, 0.7767, 0.1652], ["O", 0.0842, 0.6951, 0.3814], ["N", 0.4243, 0.278, 0.4815], ["O", 0.9637, 0.0251, 0.27], ["O", 0.4516, 0.9561, 0.4245], ["Ta", 0.181, 0.5266, 0.7411], ["Ta", 0.7138, 0.9229, 0.6899], ["O", 0.2949, 0.9374, 0.5805], ["O", 0.8178, 0.3217, 0.6808], ["N", 0.6689, 0.3354, 0.0004], ["Ta", 0.1254, 0.3152, 0.5608], ["O", 0.2743, 0.9015, 0.8484], ["Ta", 0.6537, 0.8324, 0.9966], ["Ta", 0.5822, 0.3247, 0.8528], ["O", 0.6216, 0.0286, 0.0389], ["Sr", 0.8002, 0.1452, 0.0067], ["N", 0.4937, 0.813, 0.9497], ["O", 0.2148, 0.3371, 0.0168], ["O", 0.5473, 0.1395, 0.2882], ["O", 0.0715, 0.4819, 0.8582], ["Ta", 0.0831, 0.145, 0.2912], ["O", 0.2464, 0.7803, 0.0832], ["O", 0.261, 0.1198, 0.3079], ["O", 0.6803, 0.2706, 0.4655], ["Ta", 0.5712, 0.867, 0.3052], ["O", 0.816, 0.909, 0.0751]]}, "structure_after_r2scan": {"lattice_angstrom": [[11.449, 0.448, -0.266], [0.448, 11.135, -0.233], [-0.266, -0.233, 11.332]], "sites_fractional": [["Ta", 0.9798, 0.0314, 0.5759], ["O", 0.5198, 0.4128, 0.3275], ["Ta", 0.539, 0.4183, 0.5056], ["Ta", 0.7264, 0.6193, 0.2311], ["O", 0.8658, 0.9931, 0.6906], ["Ta", 0.2642, 0.9883, 0.4193], ["Ta", 0.7052, 0.2076, 0.6279], ["Ta", 0.8747, 0.8871, 0.2442], ["O", 0.4105, 0.2429, 0.1267], ["Sr", 0.4726, 0.6653, 0.7678], ["N", 0.4085, 0.0894, 0.7004], ["O", 0.2767, 0.391, 0.2834], ["Ta", 0.37, 0.8853, 0.0146], ["O", 0.386, 0.5266, 0.4973], ["N", 0.458, 0.9279, 0.1775], ["N", 0.2448, 0.3747, 0.6719], ["O", 0.3003, 0.6307, 0.2646], ["Ta", 0.0173, 0.6939, 0.5086], ["N", 0.7133, 0.9671, 0.3188], ["O", 0.086, 0.6259, 0.1386], ["Ta", 0.7166, 0.6373, 0.5017], ["O", 0.0126, 0.1937, 0.1467], ["Ta", 0.2538, 0.0105, 0.7408], ["O", 0.6069, 0.5603, 0.1263], ["O", 0.0445, 0.2651, 0.3912], ["O", 0.2399, 0.1753, 0.5521], ["O", 0.8378, 0.4746, 0.8916], ["O", 0.7364, 0.5242, 0.3632], ["Ta", 0.1699, 0.7403, 0.2053], ["Ta", 0.4873, 0.9721, 0.5964], ["O", 0.1431, 0.4568, 0.4667], ["Sr", 0.0281, 0.4269, 0.0817], ["O", 0.0181, 0.4179, 0.6516], ["Ta", 0.6996, 0.497, 0.995], ["O", 0.9637, 0.8554, 0.507], ["O", 0.7247, 0.682, 0.9593], ["Ta", 0.3157, 0.2294, 0.9626], ["Ta", 0.9324, 0.375, 0.7957], ["O", 0.0995, 0.9769, 0.6875], ["Ta", 0.26, 0.5302, 0.3837], ["O", 0.0413, 0.8709, 0.2306], ["O", 0.1025, 0.6545, 0.6476], ["O", 0.7215, 0.9052, 0.8587], ["O", 0.8252, 0.1268, 0.5099], ["N", 0.3775, 0.0568, 0.0006], ["O", 0.5509, 0.8441, 0.6817], ["N", 0.4162, 0.2982, 0.8548], ["N", 0.6385, 0.0367, 0.5998], ["O", 0.59, 0.4986, 0.8531], ["O", 0.0208, 0.1892, 0.6143], ["Ta", 0.5029, 0.0789, 0.1234], ["Ta", 0.7326, 0.1441, 0.3496], ["O", 0.2205, 0.1489, 0.8368], ["O", 0.0979, 0.019, 0.4476], ["Ta", 0.4228, 0.2914, 0.3042], ["O", 0.7664, 0.7624, 0.6225], ["N", 0.6198, 0.7371, 0.3956], ["O", 0.8931, 0.6014, 0.5062], ["O", 0.9578, 0.2497, 0.8885], ["O", 0.7662, 0.2232, 0.226], ["O", 0.2879, 0.5902, 0.8141], ["N", 0.6163, 0.5479, 0.5827], ["N", 0.5472, 0.3196, 0.6554], ["Ta", 0.3763, 0.2557, 0.644], ["O", 0.8263, 0.5266, 0.1293], ["O", 0.2545, 0.8511, 0.3381], ["O", 0.6782, 0.1812, 0.7928], ["O", 0.8544, 0.729, 0.2884], ["O", 0.6524, 0.7841, 0.1718], ["O", 0.1241, 0.6674, 0.3852], ["N", 0.4133, 0.2756, 0.4717], ["O", 0.9078, 0.0548, 0.3108], ["O", 0.4529, 0.967, 0.4226], ["Ta", 0.1657, 0.52, 0.7471], ["Ta", 0.7289, 0.9097, 0.697], ["O", 0.3058, 0.928, 0.5814], ["O", 0.8119, 0.3191, 0.6821], ["N", 0.6693, 0.332, 0.993], ["Ta", 0.1154, 0.3122, 0.5521], ["O", 0.2955, 0.8905, 0.8437], ["Ta", 0.6676, 0.8328, 0.0002], ["Ta", 0.5764, 0.324, 0.8452], ["O", 0.6356, 0.0329, 0.0437], ["Sr", 0.8189, 0.1458, 0.0143], ["N", 0.5076, 0.8055, 0.9558], ["O", 0.205, 0.3314, 0.0206], ["O", 0.5512, 0.1527, 0.286], ["O", 0.0674, 0.4754, 0.8635], ["Ta", 0.0549, 0.134, 0.2883], ["O", 0.2463, 0.8042, 0.0796], ["O", 0.2266, 0.1007, 0.2933], ["O", 0.6628, 0.2777, 0.4661], ["Ta", 0.5773, 0.8779, 0.3087], ["O", 0.8282, 0.9011, 0.0896]]}, "run_times": ["r²SCAN and HSE06 on the channel's crystal in our DFT code (8 atoms): 28 s on 16 vCPUs (AMD EPYC).", "melt, quench and vibrations of the glass with PET-MAD, 6 runs (94 atoms): 1,046 to 1,447 s each on 4 vCPUs (Intel Xeon).", "r²SCAN relaxation of the glass in our DFT code, 6 runs (94 atoms): 222 to 1,419 s each on 16 vCPUs (Intel Xeon).", "levels of the glass in our DFT code, once with HSE06 and twice with dielectric-dependent PBE0, 6 runs (94 atoms): 174 to 689 s each on 16 vCPUs (AMD EPYC, Intel Xeon).", "melt and quench of the insulator on the channel with PET-MAD, 10 runs (234 atoms): 717 to 6,913 s each on 16 vCPUs (AMD EPYC, Intel Xeon).", "r²SCAN relaxation of the stack in our DFT code, 10 runs (234 atoms): 227 to 833 s each on 16 vCPUs (AMD EPYC, Intel Xeon)."]}